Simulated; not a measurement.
{"material": "amorphous B₇₀H₂₁N₉ at 2.498 g/cm³", "family": "covalent amorphous films", "design": {"base": "B", "second": "H", "second_percent": 21, "third": "N", "third_percent": 9, "fourth": null, "fourth_percent": 0, "packing": 105}, "nominal_atomic_percent": {"B": 70.0, "H": 21.0, "N": 9.0}, "method": "One cell of this glass, which learned potentials quenched from the melt and DFT then relaxed. One cell's values scatter about the glass's. Springs hindered gas molecules from forming while it was hot, and where there is Si they also hinder any O from bonding to C or H. The density is an input. So fast a quench leaves far more dangling bonds than a real film has, and the composition may really crystallise or unmix. VASP then calculated the cells in r²SCAN+rVV10 at one k-point, without spin. A cell counts as relaxed if no force is over 0.15 eV/Å. A learned potential proposes how the ions follow a strain or a field, and directions in which it slides are pinned. That can leave one cell's modulus a fifth too high. The moduli are Voigt's averages, an upper bound. Neighbours are counted within 0.4 Å of the sum of their covalent radii but not across four-membered rings, and their means are over the atoms other than hydrogen. The mean bond length averages each kind of bond's median, and leaves out bonds to hydrogen. The formation energy is from the elements' crystals and molecules, whose runs had their own cutoff and k-meshes, with no correction. The electrons' responses are plain r²SCAN's. The spectrum is of independent electrons on a finer mesh, with the empty bands raised by HSE06's shift. The index is at 633 nm, from ε∞ in a finite field, with that spectrum's dispersion. A defect's absorption can pull a cell's index below √ε∞.", "check_against_measurements": {"summary": "Against measurements on deposited films, at their measured densities, this method's mean error, and its root-mean-square error in a change, were: Young's modulus 15% high and 31% (9 cases, and 4 with no value); index 31% high and 76% (10 cases, and 7 with no value); dielectric constant κ 4% low and 23% (13 cases, and 1 with no value). Over amorphous materials of all sorts, they were 1% high and 2% for 50 bond lengths, and 1% high and 13% for 53 coordination numbers. The index did no better than predicting no change. No formation energy or thermal conductivity was compared.", "properties": {"Young's modulus": {"bar": "missed, with an error in a change of 31%, against a bar of 22% and 143% for predicting no change", "least_change_taken_as_resolved": "37%"}, "dielectric constant κ": {"bar": "missed, with an error in a change of 23%, against a bar of 15% and 40% for predicting no change", "least_change_taken_as_resolved": "27%"}, "mean bond length": {"bar": "missed, with an error in a change of 2.7% among films, against a bar of 2% and 22% for predicting no change", "least_change_taken_as_resolved": "4%"}, "mean coordination number": {"bar": "missed, with an error in a change of 13% (15% among films), against a bar of 10% and 69% for predicting no change", "least_change_taken_as_resolved": "17%"}}, "failed": {"refractive index": "an error in a change of 76%, against a bar of 3.5% and 18% for predicting no change"}}, "atoms_in_the_cell": {"B": 82, "H": 25, "N": 11}, "density_g_per_cm3": 2.498, "youngs_modulus_gpa": 390.794, "mean_coordination": 5.742, "mean_bond_length_angstrom": 1.722, "formation_energy_ev_per_atom": 0.015, "pressure_gpa": 19.132, "bulk_modulus_gpa": 241.165, "shear_modulus_gpa": 158.869, "hse06_gap_between_levels_at_gamma_ev": 0.946, "failures": ["It gave no response to a field. The electrons didn't reach self-consistency."], "structure_from_the_learned_potential": {"cubic_cell_side_angstrom": 8.914, "positions_angstrom": {"B": [[4.523, 6.801, 0.778], [5.305, 0.301, 4.214], [7.225, 7.635, 4.834], [6.063, 4.142, 2.021], [7.128, 5.518, 8.664], [2.214, 4.66, 8.907], [4.404, 5.054, 5.534], [8.492, 0.726, 6.002], [0.975, 2.35, 7.89], [5.91, 4.558, 4.85], [6.776, 8.255, 7.792], [4.344, 1.998, 6.132], [5.715, 1.577, 5.256], [2.333, 7.3, 5.251], [4.625, 5.197, 7.206], [1.376, 0.126, 3.136], [4.088, 5.357, 8.812], [3.842, 6.731, 7.701], [3.975, 6.571, 4.639], [2.14, 7.098, 6.944], [2.374, 3.733, 3.879], [4.352, 4.323, 2.26], [8.395, 1.717, 8.555], [8.556, 2.347, 5.405], [7.467, 6.012, 3.874], [1.131, 6.454, 4.003], [4.049, 0.62, 7.188], [5.577, 5.32, 0.947], [7.545, 0.749, 7.439], [7.035, 2.403, 7.677], [3.504, 7.313, 2.041], [1.501, 5.143, 1.489], [2.099, 2.852, 0.101], [7.718, 6.782, 7.58], [4.137, 1.288, 2.494], [8.146, 7.072, 2.038], [0.557, 6.757, 7.823], [2.612, 8.818, 0.42], [5.198, 8.169, 6.978], [5.354, 3.682, 3.5], [4.954, 6.541, 6.33], [5.337, 0.715, 1.106], [6.525, 7.232, 6.339], [2.062, 6.392, 2.439], [2.619, 5.569, 4.216], [2.757, 4.735, 2.584], [2.983, 8.343, 7.776], [2.287, 0.129, 4.604], [3.796, 5.989, 3.03], [0.712, 7.578, 2.71], [0.725, 5.404, 0.002], [5.696, 4.597, 8.307], [3.492, 3.928, 0.756], [2.546, 4.301, 5.446], [0.301, 1.988, 2.003], [8.435, 3.354, 8.003], [3.937, 2.807, 3.41], [1.34, 8.372, 8.017], [3.105, 2.636, 5.046], [3.234, 8.843, 3.059], [7.23, 7.261, 0.229], [5.451, 1.938, 3.591], [4.325, 0.017, 8.726], [1.661, 5.477, 7.492], [0.493, 3.349, 6.581], [6.813, 4.483, 3.442], [3.796, 8.29, 4.618], [4.684, 0.354, 5.732], [0.891, 8.064, 4.412], [2.084, 8.155, 1.864], [7.668, 3.338, 6.434], [6.114, 6.803, 1.485], [6.458, 5.547, 7.019], [1.004, 1.716, 6.265], [4.459, 2.512, 7.749], [3.774, 3.643, 6.425], [2.524, 1.018, 1.757], [6.743, 7.244, 2.993], [7.112, 1.749, 6.069], [3.827, 1.306, 0.796], [5.684, 8.051, 0.388], [0.419, 0.726, 7.522]], "H": [[0.902, 7.439, 8.889], [2.955, 3.675, 7.293], [8.754, 0.231, 1.016], [8.805, 7.67, 6.059], [0.64, 4.491, 1.983], [7.169, 0.333, 3.498], [8.198, 4.222, 0.963], [7.651, 3.688, 3.615], [1.261, 3.356, 3.732], [6.541, 3.186, 1.505], [8.621, 2.851, 2.524], [8.238, 7.727, 0.806], [7.741, 5.079, 5.561], [1.419, 1.87, 4.434], [0.096, 4.668, 3.974], [8.366, 5.95, 1.799], [0.678, 5.179, 5.7], [2.013, 2.93, 2.223], [5.723, 8.659, 1.758], [7.439, 1.108, 1.422], [8.641, 2.524, 4.267], [6.168, 1.462, 0.815], [0.54, 1.108, 3.046], [5.836, 2.872, 0.332], [6.427, 1.913, 2.912]], "N": [[2.04, 1.529, 5.166], [8.323, 4.571, 0.004], [1.297, 4.597, 6.291], [1.682, 2.252, 1.531], [8.395, 1.184, 1.064], [8.593, 8.289, 5.255], [6.531, 8.511, 3.802], [5.798, 3.05, 8.236], [3.601, 2.572, 0.07], [6.95, 4.577, 5.989], [8.843, 5.628, 4.251]]}}, "structure_relaxed_by_dft": {"cubic_cell_side_angstrom": 8.914, "positions_angstrom": {"B": [[4.458, 6.713, 0.743], [5.344, 0.379, 4.163], [7.231, 7.63, 4.783], [6.122, 4.162, 2.034], [7.12, 5.483, 8.691], [2.227, 4.642, 8.893], [4.329, 5.034, 5.572], [8.491, 0.711, 5.986], [0.987, 2.337, 7.881], [5.832, 4.533, 4.905], [6.815, 8.189, 7.686], [4.332, 2.062, 6.099], [5.725, 1.607, 5.231], [2.329, 7.297, 5.275], [4.641, 5.219, 7.223], [1.355, 0.136, 3.157], [4.046, 5.325, 8.797], [4.032, 6.827, 7.817], [3.974, 6.579, 4.647], [2.163, 7.087, 6.984], [2.324, 3.794, 3.903], [4.455, 4.447, 2.328], [8.407, 1.688, 8.568], [8.545, 2.34, 5.386], [7.493, 6.009, 3.785], [1.134, 6.447, 3.989], [4.053, 0.673, 7.157], [5.507, 5.282, 0.951], [7.556, 0.716, 7.43], [7.046, 2.369, 7.704], [3.539, 7.302, 2.037], [1.509, 5.156, 1.522], [2.102, 2.85, 0.096], [7.709, 6.718, 7.56], [4.059, 1.433, 2.622], [8.194, 7.132, 2.014], [0.545, 6.769, 7.852], [2.618, 8.856, 0.451], [5.258, 8.098, 6.989], [5.391, 3.648, 3.49], [4.951, 6.53, 6.269], [5.373, 0.505, 1.008], [6.555, 7.177, 6.266], [2.1, 6.371, 2.493], [2.611, 5.641, 4.241], [2.833, 4.583, 2.486], [3.0, 8.388, 7.805], [2.308, 0.13, 4.631], [3.811, 5.948, 3.038], [0.745, 7.58, 2.684], [0.726, 5.408, 0.04], [5.684, 4.535, 8.303], [3.457, 3.949, 0.828], [2.556, 4.326, 5.47], [0.275, 2.012, 1.98], [8.448, 3.343, 8.015], [3.87, 2.906, 3.411], [1.349, 8.367, 8.032], [3.088, 2.668, 5.037], [3.175, 0.034, 3.109], [7.164, 7.227, 0.211], [5.53, 1.952, 3.498], [4.236, 0.174, 8.735], [1.648, 5.488, 7.5], [0.487, 3.361, 6.567], [6.819, 4.492, 3.487], [3.805, 8.281, 4.568], [4.694, 0.379, 5.686], [0.906, 8.06, 4.421], [2.151, 8.202, 1.897], [7.662, 3.325, 6.442], [5.966, 6.869, 1.449], [6.446, 5.518, 7.015], [1.001, 1.724, 6.244], [4.469, 2.408, 7.8], [3.788, 3.645, 6.453], [2.587, 1.136, 1.857], [6.759, 7.324, 2.888], [7.103, 1.741, 6.076], [3.908, 1.372, 0.903], [5.509, 7.917, 8.856], [0.428, 0.711, 7.51]], "H": [[0.849, 7.439, 0.001], [2.966, 3.676, 7.298], [8.914, 0.231, 1.011], [8.804, 7.665, 6.052], [0.668, 4.494, 2.045], [7.219, 0.383, 3.527], [8.187, 4.197, 0.987], [7.666, 3.711, 3.723], [1.205, 3.41, 3.799], [6.609, 3.23, 1.477], [8.548, 2.834, 2.527], [8.141, 7.76, 0.792], [7.704, 5.047, 5.526], [1.416, 1.87, 4.411], [0.086, 4.674, 4.021], [8.313, 5.979, 1.791], [0.677, 5.203, 5.697], [1.913, 3.031, 2.225], [5.516, 8.773, 1.96], [7.48, 0.946, 1.418], [8.623, 2.468, 4.237], [6.237, 1.207, 0.674], [0.551, 1.101, 3.112], [5.847, 2.787, 0.368], [6.494, 1.815, 2.802]], "N": [[2.029, 1.543, 5.153], [8.325, 4.557, 0.034], [1.282, 4.619, 6.296], [1.654, 2.289, 1.555], [8.434, 1.128, 1.082], [8.594, 8.271, 5.243], [6.575, 8.544, 3.766], [5.802, 2.988, 8.274], [3.635, 2.611, 0.138], [6.928, 4.545, 5.98], [8.834, 5.652, 4.246]]}}, "run_times": ["melt and quenches on learned NEPs in LAMMPS, and an anneal on PET-MAD-S 1.6, 6 runs (114 to 120 atoms): 4,808 to 7,429 s each on 4 vCPUs (AMD EPYC, Intel Xeon).", "r²SCAN+rVV10 relaxation in VASP, 6 runs (114 to 120 atoms): 490 to 1,212 s each on 16 vCPUs (AMD EPYC, Intel Xeon).", "r²SCAN response to a field in VASP, 2 runs (118 to 120 atoms): 1,099 to 1,568 s each on 16 vCPUs (AMD EPYC).", "r²SCAN+rVV10 force constants in VASP, with no result: 444 s on 16 vCPUs (AMD EPYC).", "r²SCAN+rVV10 elastic constants in VASP, with no result, 2 runs: 453 to 458 s each on 16 vCPUs (AMD EPYC).", "HSE06 levels in VASP, 4 runs (114 to 120 atoms): 58 to 97 s each on 16 vCPUs (AMD EPYC).", "r²SCAN optical spectrum in VASP, 4 runs (114 to 120 atoms): 183 to 309 s each on 16 vCPUs (AMD EPYC, Intel Xeon).", "r²SCAN response to a field in VASP, with no result, 2 runs: 1,350 to 2,347 s each on 16 vCPUs (AMD EPYC, Intel Xeon).", "r²SCAN+rVV10 elastic constants in VASP, 4 runs (114 to 118 atoms): 697 to 1,719 s each on 16 vCPUs (AMD EPYC, Intel Xeon).", "r²SCAN+rVV10 force constants in VASP (118 atoms): 853 s on 16 vCPUs (AMD EPYC)."]}